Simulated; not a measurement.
{"property": "capture of carriers at a defect's level", "host": "β-Si₃N₄", "formula": "Si3N4", "space_group": "P6_3/m", "defect": "O on a site of N next to a vacancy of Si", "symbol": "O_N–v_Si", "level": "(-1/-2)", "series": ["Capture at the levels of O_N–v_Si in β-Si₃N₄", "Capture at the (-1/-2) level of O_N in β-Si₃N₄, alone and with a neighbouring defect", "Capture at the (-1/-2) level of v_Si in β-Si₃N₄, alone and with a neighbouring defect"], "method": "Every value is calculated by DFT, and not measured, in our plane-wave PAW DFT code. Each is under its method's name: the screened hybrid HSE06; DD-r²SCAN, which is r²SCAN with a share of 1/ε∞ = 0.248 of unscreened exact exchange; the middle-range hybrid HISS; or plain r²SCAN, whose gap is too narrow. The cell has 168 sites, on r²SCAN's lattice, with one mean-value k-point and smooth cutoffs centred on 510 eV (HSE06 and HISS) and 540 eV (DD-r²SCAN and r²SCAN). Each charge's start came from a search of many sites, shapes and spins in r²SCAN and HSE06, on an earlier build, or from further HSE06 relaxations that bettered it. HSE06 relaxed those starts. To find two states that a downhill path joins, one charge's structure is then given the other charge and relaxed. Each method relaxed both states at those spins, and followed each along the line through the minima, with closed shells kept unpolarised. Lower electronic states were searched for at both minima's structures, and not at the other points. The points take a looser SCF tolerance than the default, which moved a test's energy by under 0.2 meV. Where the carrier leaves its orbital on the defect, the difference of the two curves is extended as a straight line. Levels have Kumagai and Oba's correction (Phys. Rev. B 89, 195205), and count from that method's own band edges. The ions beyond the cell are added, as a second vibration that a point charge displaces, to the relaxation energies, Huang–Rhys factors, light, barriers and cross-sections. Cross-sections follow Alkauskas, Yan and Van de Walle (Phys. Rev. B 90, 075202), on each method's anharmonic curves. All take HSE06's electron–phonon coupling with the bands within 26 meV of the edge, uncorrected for the cell's charge, and a point charge's Sommerfeld factor at HSE06's harmonic mean mass. That analysis is by our own code. There is no spin–orbit coupling, dispersion term, vibrational entropy or narrowing of the gap by vibrations.", "lab_check": {"result": "This kind missed most of the marks that were set before it was compared with measurements. Only its levels passed. The figures are HSE06's, mostly for Si, Ge and GaN, and no gate oxide or silicon nitride was checked.", "levels": "Passed in HSE06 and DD-r²SCAN, and missed in the other two. 55 of 57 were found, and missed by 0.13 eV on average (10% of the gap), and by up to 0.67. DD-r²SCAN's missed by 0.13, HISS's by 0.18 and r²SCAN's by 0.28. Differences within a host missed by 0.14 eV, which is 90% of their mean size, though those over 0.2 eV had the right sign in 93% of pairs. The only three in oxides (Ga₂O₃ and ZnO) were all about 0.4 eV too shallow (34 to 71% of their depth). HSE06's gaps of GaN and AlN are 8% too narrow, and the other hybrids' 5 to 16% too wide. Oxides' gaps may be further off.", "relaxation_energies": "Missed. 20 were too large by 0.17 eV on average (53% of the measured mean), as an offset and not a factor, and the other hybrids' were larger still. In GaN about 0.07 eV of that comes from how the measured ones are defined. Changes within a host were good to 28%, and those over 0.1 eV had the right sign in 96% of pairs. Ten phonon energies were 37% too low, largely as they leave out the ions beyond the cell.", "light": "Missed. All 16 energies were too low, by 0.45 eV on average (17%; DD-r²SCAN's missed by 12% and HISS's by 11%) and by up to 1.3 in ZnO, though changes over 0.2 eV within a host all had the right sign. Ten widths in GaN were within 11% on average, but their order was unreliable.", "cross_sections": "Missed badly. 30 of 44 got a value. The 16 that release under three times their relaxation energy were off by a median factor of 10, and by up to 10⁵. The other 14 were off by a median factor of about 6,000, and by up to 10¹⁰ or more, nearly all too low, as were all 7 at attractive centres.", "barriers": "Missed. The cross-sections' own had a value for only 11, which missed by 0.02 eV on average, or as much as their size. Of the 16 classical barriers on the curves, 8 were under 0.1 eV, and the rest were 0.12 to 2.3 eV. So a high barrier or a small cross-section here doesn't show that the real capture is slow."}, "known_error": "A random sample, of 69 levels of 25 defects, was repeated in HSE06 in a cell about twice as large, at one k-point. In gaps over 2 eV the levels moved by 0.3% of the gap on average, the relaxation energies by 1.5% of their mean and the barriers by 5% of theirs. In narrower gaps those were 1.3%, 7% and 27%, the last mostly in a few cases. Cross-sections typically moved under twofold, but at worst by over 10⁵ (in Ge). By the later, fuller set of those repeats, about one in nine distances between the minima, and one in seven Huang–Rhys factors, moved by 10% or more. Searching 26 crossings in all coordinates changed their barriers by about 20% of their mean, and lowered 5 by over 0.1 eV. In a small cell, VASP's HSE06 repeated 172 sums of the two relaxation energies to 0.3% of their mean in the wider gaps, and to 0.5% in the narrower. In one more it ended in another electronic state, and was 55% higher. A barrier that rests on an extended curve is rough. Searching 61 defects again, with three times the random moves, found a lower state at 7 of their 183 stable charges (4%).", "definitions": "Q is the mass-weighted distance along the straight line from the higher charge's minimum (x = 0) to the lower's (x = 1). A charge's relaxation energy is its energy at the other's structure above its own minimum. Its phonon energy is from the cell's curvature along Q about that minimum, and its Huang–Rhys factor counts the phonons in its relaxation. A barrier on the curves is the least classical energy at which the two states meet, with the carrier at its band's edge. Tunnelling or a crossing off the line can make a real activation energy far lower, and a repulsive centre's field adds to it. Marcus's is (released − λ)²/4λ, for the mean relaxation energy λ, where the two are within twofold. A capture is inverted if it releases more than the final charge's relaxation energy. Light's energies are vertical ones, between the level and that band's edge. They're given where they lie in the gap and both charges keep the carrier on the defect, and don't show that it glows. A width is at half height, for a Gaussian. It takes one vibration along the line for all those in the cell, and so is narrower than they would give wherever soft and stiff ones both take part. A cross-section is for direct capture by many phonons alone, into one final structure, and is the coefficient over √(3kT/m), with the density-of-states mass. It leaves out capture through excited or hydrogen-like states, other vibrations, Auger capture and light, so a real one can be far larger. The carrier is taken to be in its band, though many oxides trap holes by themselves. A host's atom between the sites, with an empty site beside it, has sometimes just swung aside by about 1 Å, with its bonds whole. A small v is a vacancy.", "notes_with_values_in_HSE06_unless_they_name_another_method": ["Some of these results are doubtful; see the notes after them."], "band_gap_eV": {"HSE06": 5.77, "DD-r²SCAN": 6.95, "HISS": 6.62, "r²SCAN": 4.99}, "level_above_valence_band_eV": {"HSE06": 2.7, "DD-r²SCAN": 2.91, "HISS": 3.07, "r²SCAN": 1.76}, "distance_between_the_minima_u½Å": {"HSE06": 4.02, "DD-r²SCAN": 4.15, "HISS": 4.2, "r²SCAN": 4.09}, "longest_move_of_an_atom_Å": {"HSE06": 0.9, "DD-r²SCAN": 0.92, "HISS": 0.93, "r²SCAN": 0.91}, "part_of_each_relaxation_energy_from_ions_beyond_the_cell_eV": 0.21, "states": [{"charge": -1, "net_spin_μB": 0, "structure_in_HSE06": "One N lies between the sites, with 1 N at 1.50 Å and 2 Si at 1.72 to 1.77 Å. One O lies on a 3-fold site of N, with 2 Si at 1.62 to 1.64 Å. A 4-fold site of Si is empty, 2.75 Å from the N and 1.98 Å from the O. A 3-fold site of N is empty, 1.05 Å from the N and 3.03 Å from the O. The two empty sites are 1.73 Å apart. Those two atoms are 3.94 Å apart. Of the host's other atoms, these have drawn together: Si–N from 3.11 to 1.79 Å. Of the host's other atoms, these have drawn apart: Si–N from 1.73 to 2.59 Å.", "relaxation_energy_eV": {"HSE06": 2.48, "DD-r²SCAN": 2.55, "HISS": 2.95, "r²SCAN": 1.63}, "phonon_energy_meV": {"HSE06": 93, "DD-r²SCAN": 92, "HISS": 98, "r²SCAN": 86}, "Huang_Rhys_factor": {"HSE06": 26.0, "DD-r²SCAN": 27.0, "HISS": 30.0, "r²SCAN": 18.0}}, {"charge": -2, "net_spin_μB": 1, "structure_in_HSE06": "One Si lies between the sites, with 4 N at 1.65 to 1.79 Å. One O lies on a 3-fold site of N, with 2 Si at 1.62 to 1.64 Å. A 4-fold site of Si is empty, 1.04 Å from the Si and 4.34 Å from the O. A 4-fold site of Si is empty, 2.21 Å from the Si and 1.99 Å from the O. The two empty sites are 3.00 Å apart. Those two atoms are 3.69 Å apart.", "relaxation_energy_eV": {"HSE06": 3.05, "DD-r²SCAN": 3.41, "HISS": 3.46, "r²SCAN": 3.12}, "phonon_energy_meV": {"HSE06": 32, "DD-r²SCAN": 34, "HISS": 35, "r²SCAN": 31}, "Huang_Rhys_factor": {"HSE06": 91.0, "DD-r²SCAN": 96.0, "HISS": 95.0, "r²SCAN": 95.0}}], "electron_capture": {"reaction": "O_N–v_Si(-1) + e⁻ → O_N–v_Si(-2)", "centre": "repulsive", "energy_released_eV": {"HSE06": 3.07, "DD-r²SCAN": 4.05, "HISS": 3.56, "r²SCAN": 3.23}, "barrier_on_the_curves_eV": {"HSE06": 0.0, "HISS": 0.0, "r²SCAN": 0.0}, "Marcus's_barrier_eV": {"HSE06": 0.01, "DD-r²SCAN": 0.1, "HISS": 0.01, "r²SCAN": 0.08}, "emitted_light_eV": {"DD-r²SCAN": 0.63, "HISS": 0.1, "r²SCAN": 0.11}, "absorbed_light_that_frees_the_carrier_eV": {"HSE06": 5.55, "DD-r²SCAN": 6.6, "HISS": 6.51, "r²SCAN": 4.85}, "no_cross_section": "No usable electron–phonon coupling was obtained."}, "hole_capture": {"reaction": "O_N–v_Si(-2) + h⁺ → O_N–v_Si(-1)", "centre": "attractive", "energy_released_eV": {"HSE06": 2.7, "DD-r²SCAN": 2.91, "HISS": 3.07, "r²SCAN": 1.76}, "barrier_rests_on_an_extended_curve_in": "r²SCAN", "barrier_on_the_curves_eV": {"HSE06": 0.05, "HISS": 0.01, "r²SCAN": 0.02}, "Marcus's_barrier_eV": {"HSE06": 0.0, "DD-r²SCAN": 0.0, "HISS": 0.0, "r²SCAN": 0.04}, "emitted_light_eV": {"HSE06": 0.22, "DD-r²SCAN": 0.36, "HISS": 0.11, "r²SCAN": 0.13}, "absorbed_light_that_frees_the_carrier_eV": {"HSE06": 5.74, "DD-r²SCAN": 6.32, "HISS": 6.53, "r²SCAN": 4.88}, "doubts_on_the_cross_section": "A value over 4.2e-14 cm² passes what s-wave scattering allows at 300 K, so it only shows that the capture is very fast.", "direct_multiphonon_cross_section_at_300_K_cm²": {"HSE06": 2.4e-13, "DD-r²SCAN": 9.2e-14, "HISS": 4.2e-13, "r²SCAN": 3.7e-13}, "its_range_among_the_hybrids_in_decades": 0.7, "in_HSE06": {"coupling_eV_per_u½Å": 0.018, "coupling_taken_at": "O_N–v_Si(-1)", "Sommerfeld_factor_at_300_K": 41.0, "coefficient_at_300_K_cm³_per_s": 2.8e-06, "cross_section_cm²": {"150 K": 4.4e-13, "450 K": 1.8e-13}, "its_activation_energy_near_300_K_eV": -0.02}}, "agreement_between_methods": {"the_level_lies": {"in the gap's lower half": "HSE06, DD-r²SCAN, HISS and r²SCAN"}, "the_lower_barrier_on_the_curves_is": {"neither, within 0.05 eV or both too high": "HSE06, HISS and r²SCAN", "the hole's": "DD-r²SCAN"}, "the_electron's_capture_is": {"inverted": "HSE06, DD-r²SCAN, HISS and r²SCAN"}, "the_hole's_capture_is": {"inverted": "HSE06, DD-r²SCAN, HISS and r²SCAN"}, "range_of_λ_among_the_hybrids_as_percent_of_its_mean": 15}, "atoms_in_HSE06": {"orbital_that_takes_the_carrier": "By Löwdin's projections at x = 0.5 and one k-point, which can make like atoms differ, it has 46% on N1 (mostly p) and 33% on N2 (mostly p), and 2% on the half of the atoms that is furthest from the defect.", "bonds_and_near_distances_that_change_most_Å_from_-1_to_-2": ["N1–N2 1.497 → 2.635", "N1–N4 3.795 → 3.008", "N1–O1 3.942 → 3.156", "N1–N3 3.220 → 2.824", "Si6–N2 1.776 → 1.663", "N2–Si5 1.774 → 1.661", "Si4–N1 1.769 → 1.665", "Si3–N1 1.725 → 1.648", "Si7–N6 1.757 → 1.722"], "columns": "atom | place at x = 0, in Å from the defect's middle | move to x = 1, in Å | moments at x = 0 and 1, in μB | Bader charges likewise", "nearest_atoms": ["N1 | 1.16 -1.42 0.42 | -0.46 0.77 0.00 | 0.00 0.63 | -1.55 -1.77", "O1 | -0.86 1.53 -1.25 | 0.01 0.00 -0.02 | 0.00 0.00 | -1.69 -1.69", "N2 | 1.96 -2.69 0.42 | -0.01 -0.29 0.00 | 0.00 0.14 | -1.61 -2.20", "Si1 | -0.85 0.49 -2.50 | 0.00 -0.01 -0.01 | 0.00 0.00 | 3.23 3.23", "Si2 | -1.06 3.14 -1.05 | 0.01 0.00 0.00 | 0.00 0.00 | 3.22 3.22", "Si3 | -0.50 -1.86 0.42 | -0.04 0.12 0.00 | 0.00 0.04 | 3.16 3.19", "Si4 | 2.24 -0.01 0.42 | -0.05 0.11 0.00 | 0.00 0.04 | 3.17 3.20", "N3 | -2.02 -0.90 0.41 | -0.10 0.02 0.00 | 0.00 0.01 | -2.35 -2.37", "N4 | -0.78 1.46 1.96 | 0.01 0.00 0.01 | 0.00 0.03 | -2.31 -2.29", "N5 | 1.90 1.71 0.41 | 0.09 0.12 0.01 | 0.00 0.01 | -2.36 -2.38", "Si5 | 2.73 -3.34 -1.04 | -0.01 -0.08 0.06 | 0.00 0.01 | 3.17 3.18", "Si6 | 2.73 -3.35 1.87 | -0.01 -0.08 -0.06 | 0.00 0.01 | 3.17 3.18", "N6 | 2.89 -5.10 -1.01 | 0.07 -0.07 -0.03 | 0.00 0.01 | -2.38 -2.40", "Si7 | 2.95 -6.09 -2.46 | 0.02 -0.03 -0.01 | 0.00 0.00 | 3.18 3.19"]}, "curves_in_HSE06": {"columns": "x | Q in u½Å | the cell's energy in eV above its own minimum, of O_N–v_Si(-1) | of O_N–v_Si(-2). Brackets mark a point that the curve leaves out, as one charge's electrons are changing their state there or before it, and a dash one that wasn't obtained.", "points": ["-0.31 | -1.23 | 2.668 | –", "-0.24 | -0.98 | 1.454 | (4.709)", "-0.17 | -0.70 | 0.634 | 3.904", "-0.12 | -0.48 | 0.265 | 3.486", "0.00 | 0.00 | 0.000 | 2.839", "0.12 | 0.50 | 0.173 | 2.180", "0.25 | 1.00 | 0.546 | 1.501", "0.38 | 1.51 | 0.978 | 0.942", "0.50 | 2.01 | 1.392 | 0.544", "0.62 | 2.51 | 1.737 | 0.282", "0.75 | 3.01 | 1.988 | 0.119", "0.88 | 3.52 | 2.158 | 0.029", "1.00 | 4.02 | 2.274 | 0.000", "1.27 | 5.12 | 2.505 | 0.151", "1.54 | 6.18 | (2.912) | 0.638", "1.77 | 7.11 | (3.504) | 1.432", "2.00 | 8.05 | – | 2.610"]}, "host_crystal": {"primitive_cell_Å": ["0.0000 0.0000 -2.9061", "3.8027 -6.5865 0.0000", "-7.6055 0.0000 0.0000"], "supercell_matrix": [[0, 2, 1], [0, 1, -1], [-4, -1, 0]], "nearest_image_Å": 13.2, "means_over_directions_in_r²SCAN": {"optical_permittivity": 4.02, "static_permittivity": 7.75, "mean_longitudinal_optical_phonon_meV": 130}, "masses_of_one_band_and_valley_in_HSE06": {"electron": {"density_of_states": 0.71, "harmonic_mean": 0.47}, "hole": {"density_of_states": 1.0, "harmonic_mean": 0.96}}}, "notes_on_the_results": {"notes_with_values_in_HSE06_unless_they_name_another_method": ["At the other charge's structure O_N–v_Si(-1) has a lower electronic state than the one whose values are given: by 0.60 eV in HSE06 (net spin 2 μB), 0.95 eV in DD-r²SCAN (net spin 2 μB), 0.93 eV in HISS (net spin 2 μB) and 0.46 eV in r²SCAN (net spin 2 μB).", "This O_N–v_Si(-2) lies 0.05 eV above the lowest that was found at that charge. The level between the two charges' lowest states is at 2.65 eV from the valence band's edge.", "O_N–v_Si(-2) is never the lowest charge (a negative U), by at least 0.11 eV: -1 and -3 are equal at 2.54 eV from the valence band's edge.", "In HSE06, DD-r²SCAN, HISS and r²SCAN the carrier moves to other atoms on the way to the conduction band, and the curves follow it. Its first orbital might give a lower barrier.", "In HSE06, DD-r²SCAN, HISS and r²SCAN an atom moves by over 0.6 Å, so one straight vibration describes the change only roughly."]}, "run_times": ["HSE06 relaxation and search for lower electronic states in our DFT code, 3 runs (167 atoms): 18 to 28 s each on one H100.", "HSE06 in our DFT code: both charges' relaxations, the points of both curves, and the searches for lower electronic states (167 atoms): 194 s on one H100.", "HSE06 relaxation of the perfect supercell, and band edges in the primitive cell, in our DFT code (168 atoms): 12 s on one H200.", "HSE06 electron–phonon couplings with the band edges in our DFT code (167 atoms): 58 s on one H100.", "DD-r²SCAN in our DFT code: both charges' relaxations, the points of both curves, and the searches for lower electronic states (167 atoms): 248 s on one H100.", "DD-r²SCAN relaxation of the perfect supercell, and band edges in the primitive cell, in our DFT code (168 atoms): 16 s on one H200.", "HISS in our DFT code: both charges' relaxations, the points of both curves, and the searches for lower electronic states (167 atoms): 292 s on one H100.", "HISS relaxation of the perfect supercell, and band edges in the primitive cell, in our DFT code (168 atoms): 27 s on one H200.", "r²SCAN in our DFT code: both charges' relaxations, the points of both curves, and the searches for lower electronic states (167 atoms): 797 s on 32 vCPUs (AMD EPYC 9755).", "r²SCAN relaxation of the perfect supercell, and band edges in the primitive cell, in our DFT code (168 atoms): 9 s on 32 vCPUs (AMD EPYC)."]}